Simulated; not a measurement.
{"formula": "NaSH", "space_group": "P2_1/m", "property": "band gap", "method": {"name": "HSE06, without phonons or spin–orbit coupling, but for the values that name the coupling", "program": "dft"}, "values": {"band_gap_eV": 4.42, "gap_type": "direct", "valence_top_at": "Γ", "conduction_bottom_at": "Γ", "least_direct_gap_eV": 4.42, "band_gap_with_spin_orbit_eV": 4.4}, "structure": {"cell": {"a": 3.916, "b": 4.448, "c": 5.937, "beta": 99.85}, "sites": [["Na", "2e", 0.2374, 0.25, 0.2669], ["H", "2e", 0.5482, 0.25, 0.8965], ["S", "2e", 0.244, 0.25, 0.7513]], "relaxed_in": "r²SCAN", "starting_structure": "a calculated one from the Materials Project"}, "ground_state": {"method": "r²SCAN", "program": "dft", "energy_above_hull_meV_per_atom": 0, "band_gap_eV": 3.97, "magnetic_order": "none"}, "notes_on_the_results": {"notes": ["The gap with spin–orbit coupling is HSE06's, less the 0.02 eV that the coupling takes from the gap in r²SCAN on this structure."], "on_the_method": {"known_error": "In our tests on crystals other than halides to which it gave 4 to 6 eV, HSE06 missed 14 measured band gaps by 0.4 eV on average, nearly always too narrow, and 28 edges of absorption by as much, either way."}}, "run_times": {"this_property": ["HSE06 single point with band energies (6 atoms, 60 k-points, bands at 5 k-points): 7 s on 16 vCPUs (AMD EPYC).", "r²SCAN+SOC single point with band energies (6 atoms, 90 k-points, with a search for the band edges over many further k-points): 6 s on 16 vCPUs (AMD EPYC).", "Together these used 3.5 vCPU-minutes.", "Of these, the runs added for a study of the band edges with spin–orbit coupling (methods run: r²SCAN+SOC) used 96 vCPU-seconds.", "A calculation may also rest on runs that weren't added for it."]}}